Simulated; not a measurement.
{"formula": "Fe6Ga5", "space_group": "C2/m", "property": "Bader charges", "method": {"name": "r²SCAN, with Bader's analysis of the density", "program": "our DFT code", "known_error": "In our tests on over 100 crystals, our DFT code's and VASP's mean charges of an element differed by 0.01 e in the median, and by about 0.3 e at most, in perchlorates, where our DFT code's match a calculation with all the electrons."}, "notes": ["Sites are numbered by element in the order of the structure's list, and are given only where an element's atoms differ by 0.05 e or more.", "A Bader charge is not an oxidation state: in a salt it's usually smaller, and in an alloy it also counts how the atoms share the space.", "Our own script averages the atoms' charges, and gives any maximum of the density on a bond between two like atoms of a non-metal or metalloid to those atoms.", "Electrons between the atoms, as in an electride, count as an atom's unless the density has a maximum there.", "The remaining notes are on the crystal's structure and ground state.", "r²SCAN puts the magnetic metals Cr, Fe and Co too low in energy beside many of their compounds, so one that has been made can seem unstable, most of all where that element is among its competing phases.", "r²SCAN can give a metal moments that are too large, or that the real one lacks, and can choose the wrong order."], "structure": {"cell": {"a": 10.064, "b": 7.869, "c": 7.645, "beta": 107.19}, "sites": [["Fe", "4e", 0.25, 0.25, 0], ["Fe", "4g", 0, 0.207, 0], ["Fe", "4i", 0.1086, 0, 0.811], ["Fe", "4i", 0.3678, 0, 0.494], ["Fe", "8j", 0.2241, 0.2756, 0.3297], ["Ga", "4i", 0.1181, 0, 0.472], ["Ga", "4i", 0.1879, 0, 0.1612], ["Ga", "4i", 0.3745, 0, 0.9059], ["Ga", "8j", 0.0383, 0.3024, 0.7048]], "relaxed_in": "r²SCAN", "starting_structure": "a calculated one from the Materials Project"}, "values": {"mean_charges_e": {"Fe": 0.04, "Ga": -0.05}, "charges_of_unlike_sites_e": {"Fe1": 0.01, "Fe2": 0.05, "Fe3": 0.08, "Fe4": -0.01, "Fe5": 0.07, "Ga1": -0.06, "Ga2": -0.11, "Ga3": -0.08, "Ga4": -0.01}, "mean_basin_volumes_Å3": {"Fe": 12.2, "Ga": 14.3}}, "ground_state": {"method": "r²SCAN", "program": "our DFT code", "energy_above_hull_meV_per_atom": 10, "magnetic_order": "ferromagnetic"}, "run_times": {"this_property": ["Our DFT code, r²SCAN single point with Bader charges (22 atoms, 320 k-points, spin-polarised): 3.5 min on 16 vCPUs (AMD EPYC)."]}}